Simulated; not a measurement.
{"formula": "YbGeTe3", "space_group": "P-31m", "property": "electric field gradients and quadrupole couplings", "method": {"name": "r²SCAN+rVV10", "program": "dft", "known_error": "In our tests on 74 crystals, none a known magnet or with a U, 83 quadrupole couplings lay typically 10% from the measured ones, but small ones can be far off, and in four salts with nearly degenerate d orbitals Fe's Mössbauer splittings were mostly 1.6 to 3 times too large."}, "notes": ["The gradients are for atoms at rest. Vzz is the tensor's principal value of largest size. A coupling is the size of eQVzz/h, for the isotope's tabulated quadrupole moment Q (Stone, IAEA, INDC(NDS)-0833, 2021).", "Spin–orbit coupling is left out, which can move the gradients at and beside Yb and Te. In our tests it moved some heavy elements' by next to nothing, and Bi's in Bi₂Se₃ by over half.", "The gradients are those of the magnetic state, whose order, uneven filling of the orbitals or slight distortion can give a site a gradient or an asymmetry that the structure's symmetry forbids. Where it makes a site's atoms differ, the largest is given. An NQR line leaves out the hyperfine field of that order, which would split it.", "The remaining notes are on the crystal's structure and ground state.", "r²SCAN binds trivalent Yb too weakly, by about 0.6 eV for each Yb atom beyond its usual error, and divalent YbCl₂ by 0.4, in our tests against measurement. It also puts Yb's filled 4f levels too high, which narrows the gap of a compound of divalent Yb or closes it.", "r²SCAN+rVV10 can give a metal moments that are too large, or that the real one lacks, and can choose the wrong order."], "caution": "Some of these results are doubtful; see the notes after them.", "structure": {"cell": {"a": 7.199, "c": 7.239}, "sites": [["Yb", "2c", "1/3", "2/3", 0], ["Ge", "2e", 0, 0, 0.167], ["Te", "6k", 0.3441, 0, 0.2745]], "relaxed_in": "r²SCAN+rVV10", "starting_structure": "a guess, made by putting other elements into another crystal's structure, and relaxing or resizing it with learned potentials"}, "values": {"sites": {"Yb": {"Vzz_1e21_V_per_m2": null}, "Ge": {"Vzz_1e21_V_per_m2": -5.02, "asymmetry": 0.08, "Vzz_axis": "along c (towards a neighbouring Ge)", "isotope": "73Ge", "quadrupole_coupling_size_MHz": 23.8, "highest_NQR_line_MHz": 3.96}, "Te": {"Vzz_1e21_V_per_m2": 47.0, "asymmetry": 0.06}}}, "ground_state": {"method": "r²SCAN+rVV10", "program": "dft", "energy_above_hull_meV_per_atom": 62, "magnetic_order": "antiferromagnetic"}, "notes_on_the_results": {"notes": ["In 10²¹ V/m², Vzz comes out as −3.92 (asymmetry 0.47) at Yb. That isn't given as a value, since the f shell may be partly filled, and this calculation can't be relied on for which of its orbitals are filled.", "By Löwdin's projections, Ge's p orbital along the axis of Vzz holds 0.87 electrons, and the two across it 0.81 each on average. These counts move charge from anions to cations, so they compare only between sites with like neighbours, and to about 0.03 electron. In our tests an imbalance of under 0.2 electron followed the gradient poorly.", "At Te, a coarser mesh of k-points may change the gradient by up to a quarter, or by 0.04 × 10²¹ V/m² where it is small.", "The remaining notes are on the crystal's structure and ground state.", "A distortion to a lower symmetry strains the crystal by up to 1.2% and shifts atoms by up to 0.01 Å, which is averaged out in the structure that is given.", "With an open 4f shell on Yb, the crystal may really have a gap: in our tests r²SCAN left none in NaYbS₂, to which HSE06 gave 2.2 eV."]}, "run_times": {"this_property": ["r²SCAN+rVV10 single point with electric field gradients, with its SCF unconverged, 2 runs (10 atoms, spin-polarised): 21 min (600 k-points) and 61 min (1,344 k-points) on 16 vCPUs (Intel Xeon).", "r²SCAN+rVV10 single point with electric field gradients, 2 runs (10 atoms, spin-polarised): 16 min (600 k-points) and 34 min (1,344 k-points) on 32 vCPUs (Intel Xeon).", "r²SCAN+rVV10 single point (10 atoms, 300 k-points, spin-polarised): 24 min on 16 vCPUs (Intel Xeon).", "Together these used 55 vCPU-hours."]}}